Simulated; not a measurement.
{"material": "amorphous Ge₂₅Si₁₈Te₃₉S₁₈", "family": "selector and phase-change alloys", "design": {"base": "Te", "second": "Ge", "second_percent": 25, "third": "Si", "third_percent": 18, "fourth": "S", "fourth_percent": 18}, "nominal_atomic_percent": {"Ge": 25.0, "S": 18.0, "Si": 18.0, "Te": 39.0}, "method": "One cell of this glass, which learned potentials quenched from the melt and DFT then relaxed. One cell's values scatter about the glass's. The melts were cooled under a load, which was chosen to bring six trial glasses near their measured densities. So fast a quench leaves more disorder than a real glass has, and the composition may really crystallise or unmix. VASP then calculated the cells in r²SCAN+rVV10 at one k-point, without spin. A cell counts as relaxed if no force is over 0.15 eV/Å. A learned potential proposes how the ions follow a strain or a field, and directions in which it slides are pinned. That can leave one cell's modulus a fifth too high. The moduli are Voigt's averages, an upper bound. Neighbours are counted within 0.4 Å of the sum of their covalent radii but not across four-membered rings, and their means are over the atoms. The mean bond length averages each kind of bond's median. The formation energy is from the elements' crystals and molecules, whose runs had their own cutoff and k-meshes, with no correction. The electrons' responses are plain r²SCAN's. The spectrum is of independent electrons on a finer mesh, with the empty bands raised by HSE06's shift. Tauc's line is fitted where α is 100,000 to 400,000 per cm. The index is at 1550 nm, from that spectrum alone. The index leaves out the defects' absorption, below the Tauc gap or under 0.25 eV in r²SCAN. A nearly gapless cell's index can be a fifth from the others'.", "check_against_measurements": {"summary": "Against measurements on chalcogenide films and glasses, this method's mean error, and its root-mean-square error in a change, were: density 3% low and 4% (32 cases, and 1 with no value); Young's modulus 14% low and 20% (32 cases); index 7% high and 11% (18 cases); dielectric constant κ 4% high and 24% (8 cases, and 2 with no value); Tauc gap 22% low and 29% (27 cases). Over amorphous materials of all sorts, they were 1% high and 2% for 50 bond lengths, and 1% high and 13% for 53 coordination numbers. Between like materials the Tauc gap did no better than predicting no change. There were too few cases to judge dielectric constant κ. No formation energy or thermal conductivity was compared.", "properties": {"density": {"bar": "met", "least_change_taken_as_resolved": "10%"}, "Young's modulus": {"bar": "missed, with an error in a change of 20%, against a bar of 13% and 44% for predicting no change", "least_change_taken_as_resolved": "22%"}, "refractive index": {"bar": "missed, with an error in a change of 11%, against a bar of 3.5% and 22% for predicting no change", "least_change_taken_as_resolved": "13%"}, "mean bond length": {"bar": "missed, with an error in a change of 2.7% among films, against a bar of 2% and 22% for predicting no change", "least_change_taken_as_resolved": "4%"}, "mean coordination number": {"bar": "missed, with an error in a change of 13% (15% among films), against a bar of 10% and 69% for predicting no change", "least_change_taken_as_resolved": "17%"}}, "failed": {"Tauc gap, between like materials": "an error in a change of 29%, against a bar of 9% and 24% for predicting no change"}}, "atoms_in_the_cell": {"Ge": 25, "S": 18, "Si": 18, "Te": 39}, "density_g_per_cm3": 4.183, "youngs_modulus_gpa": 21.277, "mean_coordination": 2.86, "mean_bond_length_angstrom": 2.518, "formation_energy_ev_per_atom": -0.126, "static_dielectric_constant": 13.236, "refractive_index": 3.191, "tauc_gap_ev": 1.048, "bulk_modulus_gpa": 14.469, "shear_modulus_gpa": 8.477, "electronic_dielectric_constant": 8.815, "hse06_gap_between_levels_at_gamma_ev": 0.987, "failures": [], "structure_from_the_learned_potential": {"cubic_cell_side_angstrom": 14.576, "positions_angstrom": {"Ge": [[14.104, 11.053, 3.532], [7.186, 12.05, 13.348], [11.062, 10.374, 14.386], [12.59, 11.716, 10.867], [4.383, 6.486, 10.675], [14.37, 2.502, 0.491], [13.778, 9.621, 14.457], [1.132, 1.796, 10.326], [2.142, 0.047, 13.9], [3.195, 10.093, 13.858], [1.638, 0.186, 2.978], [8.182, 10.742, 2.386], [10.475, 2.238, 4.839], [8.979, 13.421, 11.998], [8.722, 1.25, 10.991], [14.501, 7.622, 3.497], [10.978, 1.815, 13.739], [12.856, 2.14, 4.131], [11.226, 9.111, 3.144], [4.768, 11.934, 0.042], [1.523, 8.832, 0.592], [5.023, 14.322, 1.05], [14.402, 10.043, 10.977], [3.788, 13.484, 12.412], [6.633, 1.681, 0.071]], "S": [[7.294, 10.352, 7.153], [8.565, 5.362, 1.183], [5.26, 4.797, 6.608], [12.338, 7.105, 8.337], [11.444, 10.827, 7.49], [1.918, 5.159, 7.483], [2.939, 3.16, 11.119], [6.395, 14.057, 7.983], [6.266, 4.054, 3.049], [5.382, 11.317, 9.566], [10.369, 5.425, 10.822], [6.966, 2.089, 5.851], [4.385, 11.9, 6.15], [11.342, 4.039, 7.843], [5.522, 7.249, 1.711], [5.995, 2.653, 9.246], [5.379, 4.768, 14.189], [3.466, 2.06, 6.742]], "Si": [[10.614, 5.87, 8.726], [5.958, 11.961, 7.614], [11.966, 4.097, 11.369], [5.507, 12.463, 4.381], [10.769, 10.938, 9.538], [5.44, 2.75, 7.18], [8.428, 4.059, 2.9], [6.249, 9.457, 8.842], [13.479, 11.614, 7.654], [7.897, 8.038, 9.782], [0.114, 4.561, 6.469], [6.445, 5.358, 1.38], [4.396, 1.821, 10.431], [13.16, 5.141, 8.127], [0.375, 5.366, 4.262], [7.713, 0.158, 6.434], [3.283, 4.153, 6.185], [4.441, 6.682, 14.512]], "Te": [[3.136, 14.275, 9.856], [10.016, 8.945, 10.866], [11.279, 11.579, 2.271], [9.127, 12.771, 9.466], [8.305, 9.859, 14.371], [13.21, 4.346, 2.794], [12.997, 8.996, 5.15], [7.022, 6.22, 11.259], [4.338, 7.936, 8.425], [13.745, 7.988, 12.331], [4.918, 8.434, 12.711], [1.631, 12.75, 1.119], [8.608, 2.928, 13.092], [13.539, 13.521, 9.308], [13.319, 0.464, 2.163], [9.711, 4.755, 4.939], [4.601, 0.088, 3.612], [5.829, 0.676, 12.221], [12.167, 4.328, 13.849], [11.496, 1.635, 10.953], [5.331, 10.637, 2.647], [8.829, 8.437, 3.693], [11.482, 12.743, 13.02], [0.475, 9.781, 8.444], [7.783, 13.774, 0.742], [2.021, 9.148, 3.186], [1.992, 11.231, 11.864], [9.354, 1.762, 2.516], [14.316, 12.771, 5.58], [14.476, 2.036, 6.202], [8.563, 6.784, 7.652], [14.55, 0.801, 12.687], [7.978, 12.926, 4.73], [12.744, 7.626, 1.401], [10.164, 0.595, 6.897], [14.239, 4.619, 10.377], [1.992, 6.277, 0.13], [2.752, 4.68, 3.776], [2.603, 1.992, 1.068]]}}, "structure_relaxed_by_dft": {"cubic_cell_side_angstrom": 14.622, "positions_angstrom": {"Ge": [[13.701, 10.768, 3.572], [7.207, 12.268, 13.124], [11.016, 10.241, 14.501], [12.762, 11.693, 10.987], [4.378, 6.626, 10.629], [14.021, 1.898, 0.45], [13.764, 9.442, 14.598], [1.151, 1.713, 10.364], [2.345, 14.563, 13.968], [3.284, 10.076, 14.088], [1.626, 0.259, 3.077], [8.108, 10.781, 2.528], [10.552, 2.334, 4.77], [9.189, 13.47, 12.033], [8.882, 1.242, 11.022], [14.36, 7.458, 3.454], [11.259, 1.836, 13.672], [12.934, 1.988, 4.191], [10.768, 8.568, 3.069], [4.12, 11.887, 1.012], [1.516, 8.774, 0.608], [5.008, 14.256, 0.85], [14.622, 10.075, 11.088], [4.141, 13.423, 12.329], [6.82, 1.798, 0.061]], "S": [[7.17, 10.606, 7.083], [8.768, 5.681, 1.098], [5.262, 4.895, 6.579], [12.403, 7.135, 8.361], [11.556, 10.578, 7.665], [1.884, 5.181, 7.402], [2.906, 3.197, 11.074], [6.693, 14.221, 8.203], [6.515, 4.269, 2.952], [5.418, 11.457, 9.664], [10.414, 5.406, 10.799], [6.98, 2.188, 5.873], [4.318, 12.541, 6.396], [11.346, 4.106, 7.788], [5.612, 7.445, 1.629], [6.0, 2.747, 9.259], [5.605, 4.948, 14.171], [3.502, 2.136, 6.755]], "Si": [[10.663, 5.928, 8.729], [5.966, 12.237, 7.748], [12.077, 4.114, 11.243], [5.375, 12.775, 4.531], [10.925, 10.872, 9.696], [5.453, 2.864, 7.201], [8.662, 4.307, 2.751], [6.29, 9.649, 8.824], [13.544, 11.464, 7.746], [7.953, 8.217, 9.774], [0.111, 4.541, 6.377], [6.644, 5.61, 1.311], [4.413, 1.895, 10.453], [13.184, 5.18, 8.017], [0.367, 5.241, 4.143], [7.746, 0.278, 6.472], [3.304, 4.203, 6.141], [4.558, 6.797, 14.491]], "Te": [[3.221, 14.357, 9.861], [10.021, 8.969, 11.052], [10.966, 11.316, 2.399], [9.332, 12.738, 9.502], [8.182, 10.077, 14.422], [13.409, 4.028, 2.625], [12.763, 8.703, 5.124], [7.012, 6.399, 11.223], [4.406, 8.083, 8.394], [13.915, 7.97, 12.341], [5.019, 8.599, 12.691], [1.55, 12.762, 1.262], [8.83, 2.958, 13.15], [13.6, 13.47, 9.287], [13.254, 14.616, 2.545], [9.904, 4.915, 4.842], [4.577, 0.27, 3.401], [5.968, 0.876, 12.21], [12.464, 4.344, 13.678], [11.663, 1.645, 10.871], [4.969, 10.663, 3.183], [8.279, 8.553, 4.012], [11.596, 12.642, 13.157], [0.661, 9.804, 8.575], [7.684, 13.848, 0.672], [1.795, 9.024, 3.242], [1.911, 11.463, 12.31], [9.609, 2.008, 2.302], [14.089, 12.551, 5.566], [14.494, 2.005, 6.31], [8.644, 6.96, 7.654], [0.096, 0.476, 12.655], [7.888, 13.132, 4.679], [13.09, 7.147, 1.199], [10.216, 0.673, 6.818], [14.337, 4.624, 10.216], [2.143, 6.261, 0.102], [2.802, 4.696, 3.732], [2.162, 2.058, 1.017]]}}, "run_times": ["melt and quench on a learned NEP in LAMMPS, and an anneal on PET-MAD-S 1.6, 6 runs (100 atoms): 792 to 859 s each on 4 vCPUs (Intel Xeon).", "r²SCAN+rVV10 relaxation in VASP, 6 runs (100 atoms): 641 to 2,572 s each on 16 vCPUs (AMD EPYC).", "r²SCAN response to a field in VASP, 4 runs (100 atoms): 2,059 to 3,587 s each on 16 vCPUs (AMD EPYC).", "r²SCAN+rVV10 force constants in VASP, 4 runs (100 atoms): 599 to 896 s each on 16 vCPUs (AMD EPYC, Intel Xeon).", "r²SCAN+rVV10 elastic constants in VASP, 6 runs (100 atoms): 1,021 to 1,768 s each on 16 vCPUs (AMD EPYC).", "HSE06 levels in VASP, 4 runs (100 atoms): 138 to 273 s each on 16 vCPUs (AMD EPYC).", "r²SCAN optical spectrum in VASP, 4 runs (100 atoms): 660 to 1,052 s each on 16 vCPUs (AMD EPYC)."]}